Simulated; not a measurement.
{"formula": "CH3O3PSn", "space_group": "P2_1/c", "property": "Bader charges", "method": {"name": "r²SCAN+rVV10, with Bader's analysis of the density", "program": "our DFT code", "known_error": "In our tests on over 100 crystals, our DFT code's and VASP's mean charges of an element differed by 0.01 e in the median, and by about 0.3 e at most, in perchlorates, where our DFT code's match a calculation with all the electrons."}, "notes": ["A Bader charge is not an oxidation state: in a salt it's usually smaller, and in an alloy it also counts how the atoms share the space.", "Our own script averages the atoms' charges, and gives any maximum of the density on a bond between two like atoms of a non-metal or metalloid to those atoms.", "The values leave out spin–orbit coupling.", "The remaining notes are on the crystal's structure and ground state.", "The gap in r²SCAN+rVV10 is typically 20 to 30% too narrow, by our tests."], "structure": {"cell": {"a": 4.56, "b": 15.077, "c": 6.539, "beta": 100.24}, "sites": [["Sn", "4e", 0.0681, 0.1617, 0.2743], ["H", "4e", 0.2978, 0.5372, 0.6154], ["H", "4e", 0.366, 0.0276, 0.7013], ["H", "4e", 0.3891, 0.1047, 0.9106], ["C", "4e", 0.4882, 0.5738, 0.6996], ["P", "4e", 0.3633, 0.6581, 0.8548], ["O", "4e", 0.151, 0.7176, 0.7063], ["O", "4e", 0.2125, 0.6123, 0.0179], ["O", "4e", 0.3613, 0.212, 0.5409]], "relaxed_in": "r²SCAN+rVV10", "starting_structure": "a measured one from the Crystallography Open Database"}, "values": {"mean_charges_e": {"Sn": 1.49, "H": 0.06, "C": -0.77, "P": 3.68, "O": -1.53}, "mean_basin_volumes_Å3": {"Sn": 26.2, "H": 6.8, "C": 12.7, "P": 3.4, "O": 16.0}}, "ground_state": {"method": "r²SCAN+rVV10", "program": "our DFT code", "energy_above_hull_meV_per_atom": 0, "magnetic_order": "none"}, "run_times": {"this_property": ["Our DFT code, r²SCAN+rVV10 single point with Bader charges (36 atoms, 96 k-points): 33 s on 16 vCPUs (AMD EPYC)."]}}